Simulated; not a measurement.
{"formula": "K4SnGeSe6", "space_group": "P1", "property": "relaxed structure and formation energy", "method": {"name": "r²SCAN+rVV10", "program": "dft"}, "notes": ["A learned potential took the relaxation's first steps, and DFT finished it. No distortion of lower symmetry was looked for, except any that an order of spins or orbitals brings, so the crystal may be unstable against one.", "The values with spin–orbit coupling rest on a further run, with no atom moved. All the others leave it out.", "The hull is built from a list of measured and predicted phases of these elements, in the same method. Most of those were relaxed by a learned potential and then loosely by DFT, which in a few left the potential's cell as it was.", "A label such as K1 counts that element's sites, in the structure's order.", "Our list of phases has no other structure of this formula, so none was compared.", "The gap in r²SCAN+rVV10 is typically 20 to 30% too narrow, by our tests."], "structure": {"cell": {"a": 6.824, "b": 7.455, "c": 8.542, "alpha": 75.07, "beta": 74.06, "gamma": 67.38}, "sites": [["K", "1a", 0, 0, 0], ["K", "1a", 0.211, 0.4115, 0.223], ["K", "1a", 0.4748, 0.7326, 0.4221], ["K", "1a", 0.751, 0.6728, 0.7943], ["Sn", "1a", 0.4655, 0.2654, 0.7969], ["Ge", "1a", 0.7592, 0.141, 0.4189], ["Se", "1a", 0.2579, 0.6135, 0.8234], ["Se", "1a", 0.3967, 0.1495, 0.56], ["Se", "1a", 0.4764, 0.0042, 0.0437], ["Se", "1a", 0.7449, 0.3848, 0.1874], ["Se", "1a", 0.85, 0.2491, 0.6318], ["Se", "1a", 0.9582, 0.8165, 0.3956]], "relaxed_in": "r²SCAN+rVV10", "before_relaxation": {"source": "a calculated one from the Open Quantum Materials Database", "space_group": "P1", "cell": {"a": 6.967, "b": 7.668, "c": 8.791, "alpha": 75.68, "beta": 73.43, "gamma": 66.96}, "sites": [["K", "1a", 0, 0, 0], ["K", "1a", 0.214, 0.4074, 0.2149], ["K", "1a", 0.4587, 0.7393, 0.4198], ["K", "1a", 0.7628, 0.6709, 0.7835], ["Sn", "1a", 0.4704, 0.2627, 0.7903], ["Ge", "1a", 0.7553, 0.1408, 0.4154], ["Se", "1a", 0.2677, 0.6069, 0.8219], ["Se", "1a", 0.3915, 0.1583, 0.5566], ["Se", "1a", 0.4807, 0.0056, 0.0299], ["Se", "1a", 0.744, 0.3813, 0.1913], ["Se", "1a", 0.8548, 0.2369, 0.6254], ["Se", "1a", 0.9472, 0.819, 0.3875]]}}, "values": {"formation_energy_eV_per_atom": -1.025, "energy_above_hull_meV_per_atom": 6, "cohesive_energy_eV_per_atom": 3.31, "band_gap_eV": 2.18, "gap_is_direct": false, "least_direct_gap_eV": 2.24, "density_g_per_cm3": 3.59, "volume_Å3_per_atom": 31.67, "magnetic_order": "none", "formation_energy_with_spin_orbit_eV_per_atom": -1.024, "band_gap_with_spin_orbit_eV": 2.13, "least_direct_gap_with_spin_orbit_eV": 2.19, "dimensions_of_bonding": 3, "is_polar": true, "nearest_neighbours_Å": {"Ge–Se": 2.3, "Sn–Se": 2.47, "K–Se": 3.25}, "neighbours": {"K1": "6 Se at 3.25 to 3.48 Å [KSe₆ octahedron, angles 75 to 115°; 1 more Se at 4.16 Å]", "K2": "7 Se at 3.30 to 3.89 Å and 1 Sn at 3.82 Å", "K3": "7 Se at 3.33 to 3.85 Å [1 more Se at 4.40 Å]", "K4": "7 Se at 3.33 to 3.86 Å [1 more Se at 4.41 Å]", "Sn": "4 Se (2 at 2.47, 1 at 2.59 and 1 at 2.61 Å) [SnSe₄ tetrahedron, angles 90 to 120°]", "Ge": "4 Se at 2.30 to 2.47 Å [GeSe₄ tetrahedron, angles 98 to 120°]", "Se1 and Se3": "1 Sn at 2.47 Å and 5 K at 3.25 to 3.49 Å", "Se2": "1 Ge at 2.42 Å, 1 Sn at 2.61 Å (Ge–Se–Sn 86°) and 3 K (1 at 3.30, 1 at 3.41 and 1 at 3.86 Å)", "Se4 and Se6": "1 Ge at 2.30 to 2.31 Å and 5 K at 3.28 to 3.53 Å", "Se5": "1 Ge at 2.47 Å, 1 Sn at 2.59 Å (Ge–Se–Sn 86°) and 4 K at 3.42 to 3.89 Å"}, "shortest_distances_of_other_pairs_Å": {"Sn–Ge": 3.44, "K–Ge": 3.74, "K–K": 3.97}, "lowest_mixture_of_other_formulas": [{"formula": "K2GeSe3", "space_group": "P-1", "share_of_atoms": 0.5, "formation_energy_eV_per_atom": -1.009, "structure_is_from": "the Materials Project"}, {"formula": "K2SnSe3", "space_group": "Cmce", "share_of_atoms": 0.5, "formation_energy_eV_per_atom": -1.053, "structure_is_by_analogy": true}], "energy_above_that_mixture_meV_per_atom": 6}, "notes_on_the_results": {"notes": ["Through its 4 Se, Sn shares an edge with 1 Ge. Through its 4 Se, Ge shares an edge with 1 Sn. That count leaves out K.", "The formation energy is relative to bcc K, grey Sn, diamond Ge and trigonal Se.", "No moments survive from a start with parallel spins.", "The band gap is indirect, from Γ to a point near k = (0.26, 0.49, −0.01). The least direct gap lies at Γ. Here k is in the reciprocal axes of the conventional cell."], "on_the_method": {"known_error": "On compounds with a large volume per atom in our tests, it missed measured formation enthalpies by 0.06 eV per atom and volumes by 1.7% on average. Its competing phases and elements may have used any of our builds. Put on one zero, their energies agreed within 0.13 meV per atom in nine of ten, but about one magnetic run in fifty ended in another state."}}, "run_times": {"relaxation_and_ground_state": ["The learned potential PET-MAD, first guess at the structure, which DFT may not use (12 atoms): 21 s on 4 vCPUs (Intel Xeon).", "r²SCAN+rVV10 single point, 2 runs (12 atoms): 18 s (120 k-points) and 32 s (36 k-points, spin-polarised) on 16 vCPUs (Intel Xeon).", "r²SCAN+rVV10 single point (12 atoms, 18 k-points): 24 s on 4 vCPUs (Intel Xeon).", "r²SCAN+rVV10 relaxation (12 atoms, 36 k-points, 7 steps): 33 s on 16 vCPUs (Intel Xeon).", "r²SCAN+rVV10 single point with band energies, 3 runs (12 atoms, 36 k-points): from 8 s (bands at 23 k-points) to 22 s (bands at 105 k-points) on 16 vCPUs (Intel Xeon), summing to 46 s.", "r²SCAN+rVV10+SOC single point with band energies (12 atoms, 18 k-points, bands at 13 k-points): 36 s on 16 vCPUs (Intel Xeon).", "Together these used 47 vCPU-minutes."]}}